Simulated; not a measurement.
{"formula": "KSnVSe4", "space_group": "Pm", "property": "relaxed structure and formation energy", "method": {"name": "r²SCAN+rVV10", "program": "dft", "known_error": "On compounds with a large volume per atom in our tests, it missed measured formation enthalpies by 0.06 eV per atom and volumes by 1.7% on average. Its competing phases and elements may have used any of our builds. Put on one zero, their energies agreed within 0.13 meV per atom in nine of ten, but about one magnetic run in fifty ended in another state."}, "notes": ["A learned potential took the relaxation's first steps, and DFT finished it. No distortion of lower symmetry was looked for, except any that an order of spins or orbitals brings, so the crystal may be unstable against one.", "The values with spin–orbit coupling rest on a further run, with no atom moved and the spins started along c. All the others leave it out.", "The hull is built from a list of measured and predicted phases of these elements, in the same method. Most of those were relaxed by a learned potential and then loosely by DFT, which in a few left the potential's cell as it was.", "In our tests the cohesive energies of 22 transition metals missed by 0.4 eV per atom on average, and a compound carries its elements' errors in proportion.", "A label such as Se1 counts that element's sites, in the structure's order.", "Our list of phases has no other structure of this formula, so none was compared.", "Its gap is called direct or indirect in the zone of the magnetic cell, which is twice as large as the crystal's primitive cell and folds its bands.", "Without a U, the gap in r²SCAN+rVV10 of a compound with moments on an open d shell can be several times too narrow.", "r²SCAN+rVV10 can choose the wrong magnetic order, or give one to a crystal that really has none."], "values": {"formation_energy_eV_per_atom": -0.899, "energy_above_hull_meV_per_atom": 17, "cohesive_energy_eV_per_atom": 3.78, "band_gap_eV": 0.46, "gap_is_direct": false, "least_direct_gap_eV": 0.48, "density_g_per_cm3": 4.47, "volume_Å3_per_atom": 27.86, "magnetic_order": "antiferromagnetic", "kind_of_order_is_decided_in_this_method": true, "net_moment_μB_per_formula_unit": 0.0, "formation_energy_with_spin_orbit_eV_per_atom": -0.897, "band_gap_with_spin_orbit_eV": 0.46, "dimensions_of_bonding": 3, "is_polar": true, "nearest_neighbours_Å": {"V–Se": 2.58, "Sn–Se": 2.69, "K–Se": 3.27}, "neighbours": {"K": "6 Se (4 at 3.27 and 2 at 3.31 Å) [distorted KSe₆ trigonal prism]", "Sn": "6 Se (2 at 2.69, 3 at 2.70 and 1 at 2.71 Å) [SnSe₆ octahedron, angles 85 to 95°]", "V": "6 Se (2 at 2.58, 3 at 2.59 and 1 at 2.60 Å) [VSe₆ octahedron, angles 86 to 94°]", "Se1 and Se2": "1 V at 2.59 to 2.60 Å, 2 Sn at 2.69 to 2.70 Å and 1 K at 3.31 Å", "Se3 and Se4": "2 V at 2.58 to 2.59 Å, 1 Sn at 2.70 to 2.71 Å and 2 K at 3.27 Å"}, "shortest_distances_of_other_pairs_Å": {"K–K": 3.77, "Sn–Sn": 3.77, "V–V": 3.77, "Sn–V": 3.8, "K–V": 3.97}, "lowest_mixture_of_other_formulas": [{"formula": "K2Sn2Se5", "space_group": "C2/c", "share_of_atoms": 0.643, "formation_energy_eV_per_atom": -0.865, "structure_is_from": "the Materials Project"}, {"formula": "V5Se8", "space_group": "C2/m", "share_of_atoms": 0.232, "formation_energy_eV_per_atom": -0.987, "structure_is_from": "the Materials Project"}, {"formula": "V3Se4", "space_group": "C2/m", "share_of_atoms": 0.125, "formation_energy_eV_per_atom": -1.055, "structure_is_from": "the Materials Project"}], "energy_above_that_mixture_meV_per_atom": 17}, "structure": {"cell": {"a": 6.624, "b": 3.772, "c": 8.145, "beta": 106.6}, "sites": [["K", "1a", 0, 0, 0], ["Sn", "1b", 0.3414, 0.5, 0.4947], ["V", "1a", 0.8431, 0, 0.4924], ["Se", "1a", 0.2295, 0, 0.6878], ["Se", "1a", 0.4566, 0, 0.3013], ["Se", "1b", 0.7525, 0.5, 0.6766], ["Se", "1b", 0.9315, 0.5, 0.3072]], "relaxed_in": "r²SCAN+rVV10", "before_relaxation": {"source": "a calculated one, made by putting other elements into a structure from the Materials Project or the Crystallography Open Database and relaxing it with the learned potential PET-OMat", "space_group": "Pm", "cell": {"a": 6.686, "b": 3.872, "c": 8.274, "beta": 106.37}, "sites": [["K", "1a", 0, 0, 0], ["Sn", "1b", 0.3447, 0.5, 0.4951], ["V", "1a", 0.8421, 0, 0.4848], ["Se", "1a", 0.2133, 0, 0.6799], ["Se", "1a", 0.4682, 0, 0.3025], ["Se", "1b", 0.7589, 0.5, 0.6684], ["Se", "1b", 0.9301, 0.5, 0.3076]]}}, "notes_on_the_results": {"notes": ["Through its 6 Se, Sn shares edges with 2 Sn and 4 V. Through its 6 Se, V shares edges with 4 Sn and 2 V. That count leaves out K.", "The formation energy is relative to bcc K, grey Sn, bcc V and trigonal Se."]}, "run_times": {"relaxation_and_ground_state": ["The learned potential PET-OMat, first guess at the structure, which DFT may not use (7 atoms): 9 s on 4 vCPUs (Intel Xeon).", "r²SCAN+rVV10 single point, 6 runs: from 15 s (7 atoms, 168 k-points, light settings) to 2.1 min (14 atoms, 100 k-points, spin-polarised) on 4 vCPUs, summing to 5.4 min.", "r²SCAN+rVV10 single point, 10 runs (spin-polarised): from 11 s (7 atoms, 168 k-points, light settings) to 42 s (7 atoms, 432 k-points) on 16 vCPUs, summing to 3.3 min.", "r²SCAN+rVV10 relaxation (7 atoms, 200 k-points, spin-polarised, 6 steps): 40 s on 16 vCPUs (AMD EPYC).", "r²SCAN+rVV10 relaxation (14 atoms, 48 k-points, spin-polarised, 5 steps): 62 s on 4 vCPUs (Intel Xeon 6975P-C).", "r²SCAN+rVV10 single point with band energies, 2 runs (14 atoms, spin-polarised): 53 s (36 k-points, bands at 11 k-points) and 5.5 min (100 k-points, bands at 104 k-points) on 4 vCPUs (Intel Xeon).", "r²SCAN+rVV10 single point with band energies (14 atoms, 100 k-points, bands at 52 k-points, spin-polarised): 4 s on one H100 GPU.", "r²SCAN+rVV10 single point with band energies, 2 runs (14 atoms, 100 k-points, spin-polarised): 21 s (bands at 10 k-points) and 40 s (bands at 20 k-points) on 16 vCPUs.", "r²SCAN+rVV10+SOC single point with band energies (14 atoms, 36 k-points, bands at 11 k-points): 2.3 min on 16 vCPUs (AMD EPYC).", "Together these used 2.8 vCPU-hours and 4 s of an H100."]}}